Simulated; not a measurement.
{"formula": "Ba5Os3O15Cl", "space_group": "P6_3cm", "property": "Mössbauer parameters", "of": {"nucleus": "189Os"}, "method": {"name": "r²SCAN", "program": "dft", "known_error": "These runs use the DFT code's usual PAW data, as the ground state did."}, "notes": ["The parameters are for atoms at rest. Velocities are for the γ ray of 36.2 keV. The coupling is eQVzz, for the ground level's tabulated quadrupole moment Q of +860 mb (Stone, IAEA, INDC(NDS)-0833, 2021).", "The hyperfine field rests on the calculated magnetic order, leaves out its orbital and dipolar parts, which can be as large, and isn't given as a value. It has hardly been tested at this nucleus, and may be several times off.", "The isomer shift is against a source of ¹⁸⁹Ir, from the density at the nucleus by a straight line that is fitted to the measured shifts of 5 sites. So few sites, none of them in an alloy, make the known error itself unsure, and three of them are complex ions, which we calculated in salts of our own choice. We haven't compared this nucleus's calculated couplings with measured ones.", "Spin–orbit coupling is left out, which can move the gradients at and beside Os. In our tests it moved some heavy elements' by next to nothing, and Bi's in Bi₂Se₃ by over half.", "The gradients are those of the magnetic state, whose order, uneven filling of the orbitals or slight distortion can give a site a gradient or an asymmetry that the structure's symmetry forbids.", "The gradient at Os depends on how its open d shell is filled, which spin–orbit coupling, left out here, can change. In our tests on four salts of Fe with nearly degenerate d orbitals, the splittings were mostly 1.6 to 3 times too large.", "The remaining notes are on the crystal's structure and ground state.", "With spin–orbit coupling a gap in r²SCAN is usually too narrow, so it needn't be nearer the real one than the gap without.", "The magnetic orders were compared without spin–orbit coupling, which is strong on Os, and can change which is lowest.", "r²SCAN can choose the wrong magnetic order, or give one to a crystal that really has none."], "caution": "The crystal's structure or ground state is in some doubt; see the notes after the results.", "structure": {"cell": {"a": 10.954, "c": 7.853}, "sites": [["Ba", "4b", "1/3", "2/3", 0], ["Ba", "6c", 0.2639, 0, 0.2337], ["Os", "6c", 0.3886, 0, 0.7866], ["Cl", "2a", 0, 0, 0.4538], ["O", "6c", 0.2947, 0, 0.6109], ["O", "12d", 0.13, 0.5527, 0.2555], ["O", "12d", 0.1312, 0.3889, 0.9332]], "relaxed_in": "r²SCAN", "starting_structure": "a calculated one from the Materials Project"}, "values": {"sites": {"Os": {"isomer_shift_mm_per_s": -2.26, "quadrupole_coupling_mm_per_s": 45.5, "Vzz_1e21_V_per_m2": 63.9, "asymmetry": 0.02, "Vzz_axis": "towards a neighbouring O", "contact_hyperfine_field_T": null}}}, "ground_state": {"method": "r²SCAN", "program": "dft", "energy_above_hull_meV_per_atom": 0, "magnetic_order": "ferromagnetic", "kind_of_order_is_decided_in_this_method": false}, "notes_on_the_results": {"notes": ["At Os the calculation gives a contact hyperfine field of −31.7 T, counted as positive along the crystal's net spin moment.", "By Löwdin's projections in the DFT code, Os's d orbitals hold 5.53 electrons, and dxy + dx²−y² − (dxz + dyz)/2 − dz² is +0.36, with z along the axis of Vzz. These counts move charge from anions to cations, so they compare only between sites with like neighbours, and to about 0.03 electron. A positive imbalance makes Vzz more positive, but uneven p orbitals, which aren't counted, often outweigh it.", "The remaining notes are on the crystal's structure and ground state.", "The magnetic order is undecided, since the lowest states are too close to rank with confidence.", "The ground state's band edges weren't searched for again with spin–orbit coupling, so its gap with that may be too wide.", "Without a U, the gap in r²SCAN of a compound with moments on an open d shell can be several times too narrow."]}, "run_times": {"this_property": ["r²SCAN single point with electric field gradients (48 atoms, 80 k-points, spin-polarised): 6.3 min on 4 vCPUs (Intel Xeon).", "r²SCAN single point (48 atoms, 80 k-points, spin-polarised): 1.8 min on 16 vCPUs (AMD EPYC).", "Together these used 55 vCPU-minutes."]}}